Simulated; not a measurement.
{"guest": "N", "face": "W(110)", "about": "N on the face and between the atoms under it. That bears on whether it gathers at the face of a growing film of W, or is buried in it.", "coverage": "3 N atoms in the cell, or 5.3 on each nm². One goes under the face while the others stay on their sites.", "method": "Plane-wave PAW DFT in VASP 6.6.1, with its usual datasets at 450 eV. rev-vdW-DF2 made the structures, from the proposals of the learned potential PET-MAD. RPBE, BEEF-vdW and r²SCAN+rVV10 are single points on those, with all lengths scaled to each one's own lattice. The face is an ideal one, in a small cell with no other defect, and energies are electronic unless they say otherwise. The slab is W48, 11.1 Å thick with its lowest 16 atoms held, in a cell of 0.57 nm² by 24.7 Å. Its k-mesh is 3×3 for structures and 5×5 for energies, which are extrapolated from a Gaussian smearing of 0.2 eV, and have a dipole correction. The slab's runs have no spin, and each state was tested for a magnet from one start in rev-vdW-DF2. Against rev-vdW-DF2's, lengths are +0.8% in RPBE, +0.5% in BEEF-vdW, -0.1% in r²SCAN+rVV10. A depth is measured from the surface that a ball of radius 4 Å traces as it rolls over the film's nuclei. An atom is on the face where that is negative, shallow down to 2.15 Å, and deep from there to 4.3 Å.", "search": "PET-MAD relaxed 64 layers on the lone atom's sites, and DFT 3 of them. The layer is the lowest whose atoms all stay apart and on the face. The atom that goes under is PET-MAD's most weakly bound, among those whose removal moves no other by over 0.9 Å, if there are any. PET-MAD relaxed 328 starts of that atom, on the face and under it, and found 39 minima that leave the other atoms on their sites. DFT relaxed the lowest few of each zone, and also started in up to three shallow holes where PET-MAD has no minimum. A zone's state is the lowest that ended there. Any structure in which whole planes of the film had slid was set aside, even if lower, since these values are for the unfaulted film. PET-MAD then tried 76 bands between near minima, and 48 pushes of the atom. A top is the highest saddle that DFT converged on the lowest route that was found between two states, and was followed down on both sides. A route may begin at any site on the face whose depth is less than −0.8 Å, since moves along the face are taken to be easier. A lower state or route may exist, and a hop this near the face needn't have the bulk's barrier. Last, as a test, each buried state with a film atom over 0.6 Å off its clean site was shaken at random, by about 0.08 Å an atom, and relaxed again. One such shake can miss an unstable state.", "known_errors": ["Our check against measurements, mostly quoted ones, had only lone atoms in pure metals, with no halogen and only two on a lattice site. It added the interstitials' zero-point energies. For the deepest H's energy against the enthalpy of solution in the bulk, in 14 cases (H), rev-vdW-DF2 was off by a mean 0.11 eV (24% of their mean size), and by 21% in the changes between them, which met our mark. The first figure is 42% in RPBE, 52% in BEEF-vdW and 23% in r²SCAN+rVV10. For the face's state against the deepest, beside the enthalpy of segregation, in 15 cases (C, S, Si and H), rev-vdW-DF2 was off by a mean 0.29 eV (23% of their mean size), and by 56% in the changes between them, which missed our mark. The first figure is 25% in RPBE, 25% in BEEF-vdW and 30% in r²SCAN+rVV10. Those on a lattice site were off by 0.70 eV (50%) and 0.75 eV (79%), against measurements that we had marked beforehand as weak.", "For the barriers against measured ones, most of which are of diffusion in the bulk and were set beside the inner hop's, in 15 cases (C, H, N and O), rev-vdW-DF2 was off by a mean 0.24 eV (18% of their mean size), and by 34% in the changes between them, which missed our mark. The first figure is 17% in RPBE, 19% in BEEF-vdW and 19% in r²SCAN+rVV10.", "In random samples, the differences between a case's states and tops moved by a mean 0.01 eV (1% of their mean size) and at most 0.10 eV, in 174 cases, with two more k-points each way in rev-vdW-DF2. Lone atoms' formation energies then moved by a mean 0.01 eV (1% of their mean size) and at most 0.14 eV, in 171 cases. The Bader charges' grid wasn't tested.", "Our DFT code, a second code with its own datasets, differed on the energies between states and tops by a mean 0.02 eV (1% of their mean size) and at most 0.14 eV, in 122 cases, and in r²SCAN+rVV10 by a mean 0.02 eV (1% of their mean size) and at most 0.15 eV, in 122 cases. It didn't repeat the formation energies.", "On lattice sites, a larger slab moved those differences in rev-vdW-DF2 by a mean 0.11 eV (13% of their mean size) and at most 0.53 eV, in 18 cases, and the formation energies by a mean 0.09 eV (5% of their mean size) and at most 0.59 eV, in 20 cases.", "Between the atoms, a larger slab moved those differences in rev-vdW-DF2 by a mean 0.08 eV (4% of their mean size) and at most 0.37 eV, in 9 cases, and the formation energies by a mean 0.05 eV (4% of their mean size) and at most 0.20 eV, in 9 cases.", "With three times the starts, on the same potential, 1 of 119 states and 1 of 15 tops were new or over 0.05 eV lower."], "states": {"on the face": {"mean_formation_energy_eV": {"from": "NH3 less 3/2 H2, in the gas", "rev-vdW-DF2": -1.07, "RPBE": -0.69, "BEEF-vdW": -0.95, "r²SCAN+rVV10": -1.05, "range": "0.38 eV, 40% of their mean size", "signs": "agree"}, "in_rev-vdW-DF2": {"depth_Å": -1.43, "height_over_the_clean_face's_outermost_atoms_Å": 1.12, "nearest_neighbours_Å": {"W": [1.96, 1.96]}, "nearest_other_guest_Å": 3.36, "bader_charge_e": -1.23, "largest_move_of_a_film_atom_Å": 0.19, "strain_energy_of_the_film_without_its_guests_on_the_structures_mesh_eV": 0.54, "wavenumbers_cm-1": "85 567 567", "it_and_its_neighbours_Å": "N 0.00 0.00 1.12; W -1.36 0.88 0.01; W 1.36 -0.88 0.01; N 0.40 3.33 1.18; N -0.40 -3.33 1.18"}}, "shallow": {"energy_over_that_on_the_face_eV": {"rev-vdW-DF2": 1.8, "RPBE": 2.02, "BEEF-vdW": 2.03, "r²SCAN+rVV10": 2.03, "range": "0.23 eV, 12% of their mean size", "signs": "agree"}, "in_rev-vdW-DF2": {"depth_Å": 0.77, "height_over_the_clean_face's_outermost_atoms_Å": -0.82, "nearest_neighbours_Å": {"W": [1.93, 2.05, 2.21, 2.24, 2.25, 2.28]}, "nearest_other_guest_Å": 2.88, "bader_charge_e": -1.48, "largest_move_of_a_film_atom_Å": 0.82, "strain_energy_of_the_film_without_its_guests_on_the_structures_mesh_eV": 2.58, "wavenumbers_cm-1": "328 362 773", "it_and_its_neighbours_Å": "N 0.00 0.00 -0.82; W -0.40 -1.05 0.75; W 0.88 1.15 -2.28; W -1.78 0.14 -2.13; W 0.78 -1.67 -2.09; W -0.50 2.05 -0.05; W 2.12 0.21 -0.01; N 1.41 -1.17 1.40; N -2.20 -0.40 1.31"}}, "deep": {"energy_over_that_on_the_face_eV": {"rev-vdW-DF2": 2.7, "RPBE": 2.9, "BEEF-vdW": 2.94, "r²SCAN+rVV10": 3.01, "range": "0.31 eV, 11% of their mean size", "signs": "agree"}, "in_rev-vdW-DF2": {"depth_Å": 3.01, "height_over_the_clean_face's_outermost_atoms_Å": -3.22, "nearest_neighbours_Å": {"W": [1.96, 1.96, 2.18, 2.18, 2.19, 2.22]}, "nearest_other_guest_Å": 5.49, "bader_charge_e": -1.54, "largest_move_of_a_film_atom_Å": 0.51, "strain_energy_of_the_film_without_its_guests_on_the_structures_mesh_eV": 2.41, "wavenumbers_cm-1": "410 420 860", "it_and_its_neighbours_Å": "N 0.00 0.00 -3.22; W -0.79 -1.12 -1.82; W 0.79 1.15 -4.59; W 1.90 0.02 -2.15; W -0.63 1.79 -2.15; W 0.67 -1.75 -4.36; W -1.90 0.06 -4.37; N -0.28 -3.13 1.28; N -3.66 -2.42 1.26"}}}, "barriers": {"rates": "By transition-state theory for one atom, at kT/h over the highest in free energy of the top and the two states, with no tunnelling or count of equivalent paths. Only that atom vibrates, harmonically and as in rev-vdW-DF2, with modes under 50 cm⁻¹ raised to that. At a top it has the two modes across its own motion.", "°C": [200, 300, 400], "from the face to the shallow state": {"route": "PET-MAD's route has 1 saddle.", "inward": {"barrier_eV": {"rev-vdW-DF2": 2.67, "RPBE": 2.74, "BEEF-vdW": 2.8, "r²SCAN+rVV10": 2.96, "range": "0.29 eV, 10% of their mean size"}, "rev-vdW-DF2_zero_point_change_to_the_top_eV": 0.0, "rev-vdW-DF2_prefactor_at_300_°C_per_s": "2.1e+12", "log10_rate_constant_per_s": {"rev-vdW-DF2": [-16.2, -11.2, -7.7], "RPBE": [-16.9, -11.8, -8.2], "BEEF-vdW": [-17.5, -12.3, -8.6], "r²SCAN+rVV10": [-19.2, -13.7, -9.8], "range": [3.0, 2.5, 2.1]}}, "outward": {"barrier_eV": {"rev-vdW-DF2": 0.87, "RPBE": 0.73, "BEEF-vdW": 0.77, "r²SCAN+rVV10": 0.93, "range": "0.20 eV, 24% of their mean size"}, "rev-vdW-DF2_zero_point_change_to_the_top_eV": -0.01, "rev-vdW-DF2_prefactor_at_300_°C_per_s": "5.5e+12", "log10_rate_constant_per_s": {"rev-vdW-DF2": [3.5, 5.2, 6.3], "RPBE": [5.1, 6.4, 7.4], "BEEF-vdW": [4.6, 6.1, 7.1], "r²SCAN+rVV10": [3.0, 4.7, 5.9], "range": [2.1, 1.7, 1.5]}}, "top_in_rev-vdW-DF2": {"depth_Å": -0.13, "height_over_the_clean_face's_outermost_atoms_Å": -0.16, "nearest_neighbours_Å": {"W": [1.94, 1.98, 2.0, 2.12]}, "nearest_other_guest_Å": 2.7, "bader_charge_e": -1.39, "largest_move_of_a_film_atom_Å": 0.72, "strain_energy_of_the_film_without_its_guests_on_the_structures_mesh_eV": 2.78, "wavenumbers_cm-1": "522 763", "it_and_its_neighbours_Å": "N 0.00 0.00 -0.16; W 1.13 -1.57 0.02; W -1.88 0.58 0.04; W 0.77 1.65 0.68; W -0.43 -0.41 -2.19; N 2.56 1.11 1.31; N -1.00 1.91 1.46"}, "minima_on_its_two_sides_in_rev-vdW-DF2": {"outer": {"is": "on the face", "depth_Å": -1.45, "eV_against_the_top_on_the_structures_mesh": -2.54}, "inner": {"is": "shallow", "depth_Å": 0.77, "eV_against_the_top_on_the_structures_mesh": -0.88}}}, "from the shallow state to the deep state": {"route": "PET-MAD's route has 6 saddles, of which DFT tried the highest 4. DFT tried the tops of 3 routes.", "inward": {"barrier_eV": {"rev-vdW-DF2": 2.11, "RPBE": 2.03, "BEEF-vdW": 2.09, "r²SCAN+rVV10": 2.31, "range": "0.28 eV, 13% of their mean size"}, "rev-vdW-DF2_zero_point_change_to_the_top_eV": -0.01, "rev-vdW-DF2_prefactor_at_300_°C_per_s": "5.2e+12", "log10_rate_constant_per_s": {"rev-vdW-DF2": [-9.7, -5.7, -3.0], "RPBE": [-8.8, -5.1, -2.4], "BEEF-vdW": [-9.4, -5.5, -2.8], "r²SCAN+rVV10": [-11.8, -7.5, -4.5], "range": [3.0, 2.4, 2.1]}}, "outward": {"barrier_eV": {"rev-vdW-DF2": 1.21, "RPBE": 1.15, "BEEF-vdW": 1.17, "r²SCAN+rVV10": 1.33, "range": "0.18 eV, 15% of their mean size"}, "rev-vdW-DF2_zero_point_change_to_the_top_eV": -0.02, "rev-vdW-DF2_prefactor_at_300_°C_per_s": "6.8e+12", "log10_rate_constant_per_s": {"rev-vdW-DF2": [0.2, 2.4, 4.0], "RPBE": [0.8, 3.0, 4.4], "BEEF-vdW": [0.6, 2.8, 4.3], "r²SCAN+rVV10": [-1.1, 1.4, 3.1], "range": [1.9, 1.6, 1.3]}}, "top_in_rev-vdW-DF2": {"depth_Å": 3.08, "height_over_the_clean_face's_outermost_atoms_Å": -3.23, "nearest_neighbours_Å": {"W": [1.96, 1.96, 1.97, 1.99]}, "nearest_other_guest_Å": 5.15, "bader_charge_e": -1.42, "largest_move_of_a_film_atom_Å": 0.28, "strain_energy_of_the_film_without_its_guests_on_the_structures_mesh_eV": 2.1, "wavenumbers_cm-1": "619 702", "it_and_its_neighbours_Å": "N 0.00 0.00 -3.23; W -0.07 -1.50 -1.97; W 1.34 0.59 -4.53; W -1.42 -0.50 -4.50; W 0.00 1.52 -1.93; N -2.27 1.03 1.28; N 2.16 1.79 1.27"}, "minima_on_its_two_sides_in_rev-vdW-DF2": {"outer": {"is": "deep", "depth_Å": 3.05, "eV_against_the_top_on_the_structures_mesh": -1.11}, "inner": {"is": "deep", "depth_Å": 3.07, "eV_against_the_top_on_the_structures_mesh": -0.79}}}}, "run_times": ["rev-vdW-DF2 single points on a crystal at several volumes in VASP (1 atoms): 403 s on 16 vCPUs (AMD EPYC).", "RPBE single points on a crystal at several volumes in VASP (1 atoms): 21 s on 16 vCPUs (AMD EPYC).", "BEEF-vdW single points on a crystal at several volumes in VASP (1 atoms): 228 s on 16 vCPUs (Intel Xeon).", "r²SCAN+rVV10 single points on a crystal at several volumes in VASP (1 atoms): 94 s on 16 vCPUs (AMD EPYC).", "a search with the learned potential PET-MAD, 9 runs (48 to 51 atoms): 19 to 1,601 s each on 16 vCPUs (AMD EPYC, Intel Xeon).", "rev-vdW-DF2 relaxation of a slab in VASP, with the learned potential PET-MAD choosing the steps, 22 runs (48 to 51 atoms): 615 to 2,017 s each on 16 vCPUs (AMD EPYC, Intel Xeon).", "rev-vdW-DF2 single point on a slab in VASP, with Bader's charges by critic2, 8 runs (48 to 51 atoms): 610 to 1,477 s each on 16 vCPUs (AMD EPYC, Intel Xeon).", "RPBE, BEEF-vdW and r²SCAN+rVV10 single points on a slab in VASP, 6 runs (48 to 51 atoms): 2,260 to 6,375 s each on 16 vCPUs (AMD EPYC, Intel Xeon).", "rev-vdW-DF2 test for spin in VASP (48 atoms): 1,117 s on 16 vCPUs (AMD EPYC).", "rev-vdW-DF2 test for spin, force constants of a guest, and single point without it in VASP, 5 runs (51 atoms): 2,182 to 3,057 s each on 16 vCPUs (AMD EPYC, Intel Xeon).", "rev-vdW-DF2 search for a saddle in VASP, with the learned potential PET-MAD choosing the steps, 7 runs (51 atoms): 1,079 to 1,875 s each on 16 vCPUs (AMD EPYC, Intel Xeon).", "rev-vdW-DF2 relaxations from a saddle's two sides in VASP, with the learned potential PET-MAD choosing the steps, 2 runs (51 atoms): 2,624 to 3,616 s each on 16 vCPUs (AMD EPYC, Intel Xeon).", "rev-vdW-DF2 relaxation of a molecule, and its single points in four functionals, in VASP, 2 runs (2 to 4 atoms): 132 to 197 s each on 16 vCPUs (AMD EPYC, Intel Xeon)."]}